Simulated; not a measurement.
{"formula": "La2Ag2O2TeSe", "space_group": "P4mm", "property": "quasiparticle band gap", "method": {"name": "G₀W₀ from r²SCAN with the DFT code's correction for the incomplete basis and the self-energy's off-diagonal terms, without phonons or spin–orbit coupling, but for the values that name the coupling", "program": "The DFT code, with the basis correction and the off-diagonal terms from", "known_error": "In our tests on 29 compounds of Ag, G₀W₀ from r²SCAN with the basis correction and the self-energy's diagonal alone missed 16 measured band gaps by 0.2 eV on average (by 7% in the median) and by 0.4 at worst, and was too wide in 4 and too narrow in 12. It lay from 0.27 eV below to 0.70 eV above the 13 measured optical gaps, which excitons can lower, and differed from them by 9% in the median. Spin–orbit coupling was included in those tests."}, "notes": ["For the gap with spin–orbit coupling, each band edge is moved as the coupling moves it in r²SCAN."], "values": {"band_gap_eV": 2.29, "gap_type": "direct", "valence_top_at": "Γ", "conduction_bottom_at": "Γ", "least_direct_gap_eV": 2.29, "numerical_error_eV": 0.25, "quasiparticle_weight_at_valence_top": 0.78, "quasiparticle_weight_at_conduction_bottom": 0.8, "gap_between_the_same_states_in_r²SCAN_eV": 1.64, "gap_between_the_same_states_with_bare_exchange_eV": 7.8, "band_gap_with_spin_orbit_eV": 2.11, "least_direct_gap_with_spin_orbit_eV": 2.11}, "structure": {"cell": {"a": 4.183, "c": 9.701}, "sites": [["Ag", "2c", 0.5, 0, 0], ["La", "1a", 0, 0, 0.3555], ["La", "1b", 0.5, 0.5, 0.5995], ["O", "2c", 0.5, 0, 0.4788], ["Te", "1a", 0, 0, 0.7943], ["Se", "1b", 0.5, 0.5, 0.1888]], "relaxed_in": "r²SCAN", "starting_structure": "a calculated one from the Open Quantum Materials Database"}, "ground_state": {"method": "r²SCAN", "program": "dft", "energy_above_hull_meV_per_atom": 3, "band_gap_eV": 1.64, "band_gap_with_spin_orbit_eV": 1.45, "magnetic_order": "none"}, "notes_on_the_results": {"notes": ["On 36 k-points, with the screening and the empty bands cut off at 100 eV, G₀W₀'s gap is an unconverged 2.13 eV between the two states that form the edges with the basis correction, but before the bands mix. Extrapolating the mesh, from 16 and 36 points, changes that by 0.00 eV. The DFT code's own correction for the incomplete basis, taken from two further runs on that finer mesh, one without it and one with it and with the program's own choice of bands and screening cutoff, changes it by +0.21 eV. The self-energy's off-diagonal terms, which let the bands mix, are from one more run on that mesh, with more bands, and change the gap by −0.04 eV. The numerical error is about ±0.25 eV, mostly from the basis. The basis's share of that error isn't measured for this crystal, but is taken as 40% of the correction, and at least 0.25 eV. That of the mixing is taken as 1% of the gap.", "r²SCAN can mix the empty f levels of La with the d levels, which the off-diagonal terms can undo.", "The weights Z, the gaps between the same states and any remark on the bands' order are for the states before they mix.", "The compact d and f levels of Ag and La converge very slowly with the basis in GW, so where they form a band edge, the gap rests on the DFT code's correction for that basis, and may be off by a few tenths of an eV.", "The quasiparticle equation is linearised, but for the off-diagonal terms' effect, which is the difference between its roots with and without them. The weights Z are from the runs without the basis correction.", "The DFT code gives the quasiparticle levels and their correction for the basis, and our own scripts extrapolate them in k-points and interpolate them onto a denser mesh of k-points."]}, "run_times": {"this_property": ["G₀W₀@r²SCAN quasiparticle energies with their ground state, 2 runs (8 atoms, 438 bands, 100 eV screening cutoff): 52 s (16 k-points) and 2.0 min (36 k-points) on 4 vCPUs (Intel Xeon).", "r²SCAN single point with band energies (8 atoms, 64 k-points, bands at 10 k-points): 18 s on 4 vCPUs (Intel Xeon).", "G₀W₀@r²SCAN quasiparticle energies without the basis correction, with their ground state (8 atoms, 36 k-points, 438 bands, 100 eV screening cutoff): 3.4 min on 4 vCPUs (Intel Xeon).", "G₀W₀@r²SCAN quasiparticle energies with the basis correction, with their ground state (8 atoms, 36 k-points, 306 bands, 100 eV screening cutoff): 3.5 min on 4 vCPUs (Intel Xeon).", "G₀W₀@r²SCAN quasiparticle energies with the basis correction and off-diagonal terms, with their ground state (8 atoms, 36 k-points, 371 bands, 100 eV screening cutoff): 4.8 min on 4 vCPUs (Intel Xeon).", "r²SCAN+SOC single point with band energies (8 atoms, 64 k-points, with a search for the band edges over many further k-points): 34 s on 16 vCPUs (Intel Xeon).", "Together these used 68 vCPU-minutes."]}}